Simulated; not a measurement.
{"material": "amorphous Al₀.₆Nd₀.₄O₁.₀₉N₀.₂₇ on GaN", "family": "amorphous insulators on GaN and silicon carbide", "design": {"channel": "GaN", "host": "Al", "guest": "Nd", "share": 0.4, "nitrogen": 0.2}, "what": "one cell of amorphous Al₀.₆Nd₀.₄O₁.₀₉N₀.₂₇", "formula": "Al28Nd19N13O51", "method": "Quenched from the melt with the learned potential PET-MAD, which also gave the vibrations, and relaxed with its cell in r²SCAN (our DFT code). The gap with vibrations is from one snapshot, so its difference from the gap at rest is noisy. A gap is at Γ. It passes over one filled level for every 20 anions, and up to as many empty ones that are spread over fewer than ten atoms. The optical permittivity is from r²SCAN in VASP.", "check_against_measurements": {"summary": "Barriers for holes were compared with 18 photoemission values from three groups, mostly of simple oxides on GaN. A change of insulator within one group's values was 0.63 eV off, against 1.03 eV for predicting no change, but among the metal oxides alone it was hardly better than predicting no change. Barriers for electrons failed the same check (1.6 eV off, no better than no change), and oxynitrides, the interface's own dipole and the other properties are unchecked.", "properties": {"barrier for holes": {"bar": "missed, with an error in a change of 0.63 eV, where 0.5 was allowed and predicting no change gives 1.03", "least_change_taken_as_resolved": "0.65 eV"}}, "failed": {"barrier for electrons": "an error in a change of 1.63 eV, against a bar of 0.50 and 1.60 for predicting no change"}}, "known_limit": "Against 12 measured cases on GaN and SiC, ten of this method's conduction edges were within about 0.8 eV, as often high as low. MgO's was about 3 eV too low, and that of an oxide of Al and Ti 1.5 eV too high. So a change in the barrier for electrons between insulators was no better than predicting none. Where our DFT code holds a lanthanide's 4f shell in the core, it uses pslibrary's PAW files with an added f projector. That projector was set by agreement with VASP, so a repeat in VASP isn't wholly independent.", "caveats": ["The learned potential treated Nd as La. DFT has Nd with its 4f shell in the core, so the edges leave out any 4f levels.", "By our own rule, a cell is partly crystallised if its cations' strongest Bragg peak is over half a perfect crystal's. Glassy ones have 0.15 to 0.4 of it, and some lie between.", "The hybrid's gaps of these glasses can miss those of real films by about 2 eV either way. Silica's is 9.9 eV against a measured 8.9 (Afanas'ev and Stesmans, 2000), and MgO's barriers on GaN are 2.3 eV for holes and 0.1 for electrons, against a measured 1.2 and 2.8 (Supardan and colleagues, 2019)."], "quench_ps": 13.8, "partly_crystallised": false, "density_g_cm3": 4.844, "optical_permittivity_zz": 3.713, "gap_ev": {"r2scan": 3.209, "hse06": 4.018, "dielectric_dependent_pbe0": 4.893, "dielectric_dependent_pbe0_with_vibrations": 4.744}, "cations": {"Al": {"anions_around": 4.107, "median_bond_angstrom": 1.812}, "Nd": {"anions_around": 6.632, "median_bond_angstrom": 2.465}}, "largest_force_left_ev_angstrom": 0.03, "structure_from_learned_potential": {"lattice_angstrom": [[11.725, 0.0, 0.0], [0.0, 11.725, 0.0], [0.0, 0.0, 11.725]], "sites_fractional": [["O", 0.0449, 0.1179, 0.1165], ["O", 0.101, 0.226, 0.536], ["O", 0.7052, 0.4366, 0.4883], ["O", 0.71, 0.2252, 0.3241], ["Al", 0.3804, 0.279, 0.8266], ["Al", 0.6943, 0.3753, 0.3472], ["Al", 0.178, 0.3125, 0.6335], ["Al", 0.0444, 0.664, 0.5699], ["O", 0.0726, 0.6156, 0.7078], ["Nd", 0.2642, 0.8034, 0.6234], ["N", 0.1162, 0.3697, 0.7606], ["Al", 0.5106, 0.9296, 0.4593], ["Nd", 0.0015, 0.5299, 0.3373], ["O", 0.3346, 0.6117, 0.6135], ["O", 0.657, 0.2692, 0.6693], ["Nd", 0.9003, 0.6999, 0.7719], ["Al", 0.2741, 0.0153, 0.4157], ["O", 0.8026, 0.5113, 0.7111], ["O", 0.3686, 0.9985, 0.79], ["Al", 0.1379, 0.2455, 0.8535], ["O", 0.6253, 0.4167, 0.0337], ["Al", 0.7825, 0.9775, 0.841], ["O", 0.224, 0.7061, 0.2206], ["Al", 0.4742, 0.5387, 0.2807], ["O", 0.5853, 0.8488, 0.1423], ["O", 0.3972, 0.5362, 0.4088], ["Al", 0.6422, 0.7922, 0.2742], ["Nd", 0.2354, 0.1, 0.0891], ["O", 0.2671, 0.2459, 0.9338], ["N", 0.5376, 0.6785, 0.2956], ["O", 0.0102, 0.2663, 0.933], ["O", 0.7452, 0.8752, 0.9572], ["N", 0.4163, 0.9766, 0.3421], ["Al", 0.1592, 0.7494, 0.354], ["O", 0.7937, 0.0241, 0.1772], ["O", 0.8254, 0.4775, 0.9802], ["N", 0.6577, 0.0509, 0.7816], ["O", 0.5796, 0.4304, 0.2716], ["O", 0.9056, 0.9996, 0.4732], ["Al", 0.8973, 0.3062, 0.2346], ["Nd", 0.0163, 0.0081, 0.6469], ["Nd", 0.4966, 0.1654, 0.3306], ["O", 0.642, 0.8623, 0.4133], ["Nd", 0.1364, 0.762, 0.0074], ["O", 0.7417, 0.2897, 0.8733], ["O", 0.0241, 0.3724, 0.1972], ["O", 0.8443, 0.909, 0.7187], ["N", 0.1955, 0.5706, 0.0184], ["Nd", 0.5197, 0.6486, 0.5177], ["N", 0.2655, 0.7672, 0.8341], ["Nd", 0.9855, 0.0191, 0.2854], ["Al", 0.6011, 0.3787, 0.5862], ["Nd", 0.4565, 0.3277, 0.0687], ["O", 0.3305, 0.2321, 0.1969], ["O", 0.9833, 0.6751, 0.9277], ["O", 0.5029, 0.3168, 0.4943], ["O", 0.2381, 0.0096, 0.579], ["Al", 0.8282, 0.5018, 0.5604], ["Al", 0.9384, 0.1634, 0.017], ["O", 0.9305, 0.3943, 0.5342], ["Nd", 0.723, 0.0771, 0.5847], ["Al", 0.6111, 0.8174, 0.9971], ["Al", 0.3514, 0.8789, 0.8938], ["O", 0.9598, 0.614, 0.1618], ["N", 0.8862, 0.0448, 0.9352], ["O", 0.4533, 0.8284, 0.5553], ["Nd", 0.1825, 0.2824, 0.3268], ["O", 0.322, 0.1775, 0.4379], ["N", 0.4981, 0.191, 0.8778], ["O", 0.3925, 0.5132, 0.159], ["Al", 0.2767, 0.0868, 0.7038], ["Al", 0.2495, 0.5594, 0.1658], ["O", 0.8924, 0.1841, 0.6234], ["O", 0.1454, 0.1092, 0.7809], ["Al", 0.9256, 0.7535, 0.2014], ["O", 0.5768, 0.1737, 0.1425], ["O", 0.0143, 0.7879, 0.3218], ["O", 0.5616, 0.5037, 0.6562], ["Al", 0.7193, 0.1567, 0.1796], ["Al", 0.6371, 0.2064, 0.8071], ["Nd", 0.905, 0.3412, 0.7549], ["Al", 0.9579, 0.2504, 0.5034], ["Al", 0.7563, 0.3464, 0.0089], ["Al", 0.3695, 0.2763, 0.5397], ["O", 0.176, 0.0658, 0.3042], ["O", 0.9526, 0.2253, 0.3539], ["N", 0.1502, 0.6332, 0.4602], ["Nd", 0.0213, 0.4755, 0.0221], ["Al", 0.5125, 0.0355, 0.8433], ["O", 0.2326, 0.8633, 0.4078], ["N", 0.7858, 0.7416, 0.2588], ["Al", 0.8435, 0.9499, 0.0519], ["N", 0.8966, 0.6322, 0.5188], ["N", 0.3212, 0.2372, 0.6827], ["O", 0.2974, 0.9147, 0.0346], ["O", 0.1924, 0.4791, 0.2818], ["Al", 0.2735, 0.5405, 0.4909], ["Nd", 0.8434, 0.8107, 0.4534], ["O", 0.2571, 0.3908, 0.5246], ["O", 0.9568, 0.8686, 0.112], ["O", 0.5049, 0.8968, 0.9184], ["Nd", 0.2486, 0.5557, 0.8089], ["O", 0.0384, 0.8151, 0.6003], ["O", 0.5547, 0.064, 0.5076], ["Nd", 0.6134, 0.5079, 0.8469], ["Nd", 0.3929, 0.8286, 0.2157], ["Nd", 0.7202, 0.5762, 0.1413], ["O", 0.4207, 0.4225, 0.8606], ["O", 0.8173, 0.4298, 0.2792], ["O", 0.6255, 0.6691, 0.9699], ["N", 0.8276, 0.2473, 0.1062]]}, "structure_after_r2scan": {"lattice_angstrom": [[11.922, 0.256, 0.145], [0.256, 11.75, -0.117], [0.145, -0.117, 11.007]], "sites_fractional": [["O", 0.0513, 0.1115, 0.1047], ["O", 0.1039, 0.2638, 0.5151], ["O", 0.6893, 0.4519, 0.4871], ["O", 0.7023, 0.218, 0.3455], ["Al", 0.3757, 0.276, 0.8322], ["Al", 0.6808, 0.3717, 0.3444], ["Al", 0.1798, 0.3294, 0.6285], ["Al", 0.0289, 0.6836, 0.596], ["O", 0.0393, 0.6439, 0.7499], ["Nd", 0.2573, 0.801, 0.6137], ["N", 0.1146, 0.3865, 0.7655], ["Al", 0.5113, 0.9245, 0.4627], ["Nd", 0.009, 0.5174, 0.372], ["O", 0.3278, 0.6112, 0.6037], ["O", 0.6594, 0.2828, 0.6679], ["Nd", 0.8603, 0.6924, 0.8244], ["Al", 0.276, 0.0155, 0.4109], ["O", 0.7799, 0.5205, 0.7227], ["O", 0.3656, 0.0061, 0.7947], ["Al", 0.1355, 0.2527, 0.852], ["O", 0.6389, 0.4241, 0.0433], ["Al", 0.7746, 0.9728, 0.8356], ["O", 0.2147, 0.7059, 0.2092], ["Al", 0.4867, 0.53, 0.2614], ["O", 0.5635, 0.833, 0.1407], ["O", 0.392, 0.5771, 0.3807], ["Al", 0.6424, 0.7772, 0.2634], ["Nd", 0.2397, 0.0956, 0.0824], ["O", 0.2596, 0.2457, 0.9385], ["N", 0.5904, 0.6345, 0.2815], ["O", 0.0049, 0.2716, 0.9311], ["O", 0.7446, 0.8847, 0.9668], ["N", 0.4175, 0.9712, 0.3394], ["Al", 0.1437, 0.7518, 0.352], ["O", 0.8116, 0.0253, 0.1859], ["O", 0.843, 0.4652, 0.964], ["N", 0.6609, 0.0519, 0.7636], ["O", 0.5516, 0.3918, 0.2735], ["O", 0.8862, 0.995, 0.4833], ["Al", 0.9051, 0.302, 0.2398], ["Nd", 0.9901, 0.9997, 0.6839], ["Nd", 0.4985, 0.1557, 0.3256], ["O", 0.6318, 0.8347, 0.4154], ["Nd", 0.141, 0.7583, 0.9923], ["O", 0.7458, 0.2806, 0.8735], ["O", 0.0336, 0.3639, 0.2156], ["O", 0.8427, 0.8717, 0.733], ["N", 0.1907, 0.5658, 0.0094], ["Nd", 0.5164, 0.6499, 0.5128], ["N", 0.2753, 0.7647, 0.8298], ["Nd", 0.9968, 0.0117, 0.2854], ["Al", 0.5905, 0.3891, 0.5891], ["Nd", 0.4753, 0.3211, 0.0709], ["O", 0.3455, 0.2244, 0.1878], ["O", 0.9497, 0.6874, 0.0034], ["O", 0.5029, 0.313, 0.4984], ["O", 0.2397, 0.0086, 0.5728], ["Al", 0.8105, 0.5143, 0.5635], ["Al", 0.9433, 0.1571, 0.0069], ["O", 0.9106, 0.3985, 0.5365], ["Nd", 0.7301, 0.1158, 0.5462], ["Al", 0.6158, 0.8184, 0.9917], ["Al", 0.36, 0.8769, 0.8881], ["O", 0.9559, 0.593, 0.2009], ["N", 0.8919, 0.0385, 0.9159], ["O", 0.4465, 0.8283, 0.5596], ["Nd", 0.1978, 0.2827, 0.3202], ["O", 0.3274, 0.1768, 0.4363], ["N", 0.4993, 0.1911, 0.8771], ["O", 0.3982, 0.5178, 0.1377], ["Al", 0.2684, 0.088, 0.7024], ["Al", 0.2548, 0.5591, 0.1615], ["O", 0.9067, 0.1881, 0.6357], ["O", 0.1374, 0.1113, 0.783], ["Al", 0.9349, 0.7455, 0.1717], ["O", 0.5954, 0.1675, 0.1382], ["O", 0.0051, 0.7969, 0.3165], ["O", 0.5428, 0.514, 0.6633], ["Al", 0.7318, 0.1543, 0.188], ["Al", 0.6405, 0.205, 0.8048], ["Nd", 0.9021, 0.3573, 0.7639], ["Al", 0.9603, 0.2557, 0.5076], ["Al", 0.7653, 0.3453, 0.0122], ["Al", 0.3712, 0.2773, 0.5402], ["O", 0.1812, 0.073, 0.2975], ["O", 0.9373, 0.2084, 0.3594], ["N", 0.1385, 0.6409, 0.4722], ["Nd", 0.0269, 0.4746, 0.0358], ["Al", 0.5153, 0.0358, 0.8303], ["O", 0.2303, 0.8623, 0.387], ["N", 0.7901, 0.7627, 0.2272], ["Al", 0.8569, 0.9484, 0.0507], ["N", 0.8913, 0.6384, 0.528], ["N", 0.3102, 0.239, 0.6854], ["O", 0.3007, 0.9066, 0.0404], ["O", 0.2067, 0.4836, 0.2935], ["Al", 0.2701, 0.5466, 0.4661], ["Nd", 0.8342, 0.812, 0.4419], ["O", 0.2695, 0.3985, 0.5173], ["O", 0.9802, 0.879, 0.1066], ["O", 0.5116, 0.8938, 0.9037], ["Nd", 0.2622, 0.5463, 0.8038], ["O", 0.0547, 0.8316, 0.6016], ["O", 0.565, 0.055, 0.4996], ["Nd", 0.6123, 0.5092, 0.8537], ["Nd", 0.3781, 0.8216, 0.2184], ["Nd", 0.7529, 0.5782, 0.1473], ["O", 0.4148, 0.4182, 0.8664], ["O", 0.8074, 0.4197, 0.2781], ["O", 0.6575, 0.6766, 0.9431], ["N", 0.8357, 0.2424, 0.109]]}, "run_times": ["r²SCAN and HSE06 on the channel's crystal in our DFT code (4 atoms): 11 s on 16 vCPUs (Intel Xeon).", "melt, quench and vibrations of the glass with PET-MAD, 6 runs (111 atoms): 2,066 to 3,667 s each on 4 vCPUs (AMD EPYC).", "r²SCAN relaxation of the glass in our DFT code, 6 runs (111 atoms): 195 to 579 s each on 16 vCPUs (AMD EPYC, Intel Xeon).", "levels of the glass in our DFT code, once with HSE06 and twice with dielectric-dependent PBE0, 6 runs (111 atoms): 138 to 622 s each on 16 vCPUs (AMD EPYC, Intel Xeon).", "melt and quench of the insulator on the channel with PET-MAD, 10 runs (294 atoms): 1,301 to 6,378 s each on 16 vCPUs (AMD EPYC).", "r²SCAN relaxation of the stack in our DFT code, 10 runs (384 atoms): 486 to 2,043 s each on 16 vCPUs (AMD EPYC, Intel Xeon)."]}